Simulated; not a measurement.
{"formula": "Co2Pd2Pt3", "space_group": "C2/m", "property": "magnetic moments under pressure", "method": {"name": "r²SCAN, from cells of slightly less and more volume with the shape and atoms relaxed, at 0 K", "program": "dft", "known_error": "In our tests of r²SCAN on three strongly magnetic metals, the net moment's fall with pressure was within 12% of the measured one in two of them, but three times too small in YFe₂, and in 29 crystals whose d ln m/d ln V was 1 or more, another meta-GGA found no magnetic order in half, and typically differed by a factor of two in the rest."}, "notes": ["The values leave out spin–orbit coupling.", "The remaining notes are on the crystal's structure and ground state.", "r²SCAN puts the magnetic metals Cr, Fe and Co too low in energy beside many of their compounds, so one that has been made can seem unstable, most of all where that element is among its competing phases.", "r²SCAN can give a metal moments that are too large, or that the real one lacks, and can choose the wrong order."], "values": {"log_moment_slope_with_log_volume": 0.11, "hydrostatic_bulk_modulus_GPa": 215}, "structure": {"cell": {"a": 8.574, "b": 3.824, "c": 6.098, "beta": 97.62}, "sites": [["Co", "4i", 0.2814, 0, 0.8667], ["Pd", "4i", 0.1447, 0, 0.4297], ["Pt", "2a", 0, 0, 0], ["Pt", "4i", 0.4257, 0, 0.273]], "relaxed_in": "r²SCAN", "starting_structure": "a calculated one from the Alexandria database"}, "ground_state": {"method": "r²SCAN", "program": "dft", "energy_above_hull_meV_per_atom": 33, "magnetic_order": "ferromagnetic"}, "notes_on_the_results": {"notes": ["With 2% less and more volume (steps of 0.02 in ln V), and the shape and atoms relaxed, in the same magnetic order, the pressure changes by +4.53 and −4.06 GPa, which is a bulk modulus of 215 GPa. Each 1% of volume changes a by 0.34%, b by 0.30% and c by 0.34%, and the angles too.", "The integral of the spin density's size, which is 0.92 μB per atom, changes by −0.27% when squeezed and by +0.16% when stretched, so d ln m/d ln V is 0.11. The net moment changes by −0.015 and +0.011 μB per formula unit."]}, "run_times": {"this_property": ["r²SCAN relaxation in a fixed cell, 9 runs (7 atoms, 972 k-points, spin-polarised): from 49 s to 1.7 min (both of those: 2 steps) on 16 vCPUs (Intel Xeon), summing to 11 min."]}}